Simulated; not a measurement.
{"formula": "KNiF3", "space_group": "Pm-3m", "property": "relaxed structure and ground state", "method": {"name": "PBE", "program": "dft", "in_general": "The crystal is relaxed with density functional theory in a plane-wave PAW code, using PBE, a GGA functional, with spin. DFT starts from a learned potential's guess (PET-MAD or PET-OMat) where that lies near the starting structure, and from the starting structure too where the guess goes far. A few collinear magnetic orders are tried wherever a moment survives, and the relaxation keeps the starting symmetry unless such an order lowers it. All this is at 0 K, for perfectly ordered crystals, without zero-point energy, spin–orbit coupling, a Hubbard U or long-range dispersion forces."}, "structure": {"cell": {"a": 4.06}, "sites": [["K", "1a", 0, 0, 0], ["Ni", "1b", 0.5, 0.5, 0.5], ["F", "3c", 0, 0.5, 0.5]], "relaxed_in": "PBE", "starting_structure": "a measured one from the Crystallography Open Database", "before_relaxation": {"space_group": "Pm-3m", "cell": {"a": 4}, "sites": [["K", "1a", 0, 0, 0], ["Ni", "1b", 0.5, 0.5, 0.5], ["F", "3c", 0, 0.5, 0.5]]}}, "values": {"volume_Å3_per_atom": 13.38, "density_g_per_cm3": 3.84, "formation_energy_eV_per_atom": -2.202, "band_gap_eV": 1.53, "least_direct_gap_eV": 1.55, "magnetic_order": "antiferromagnetic", "net_spin_moment_μB_per_formula_unit": 0.0, "largest_atomic_spin_moment_μB": 1.56}, "measured": ["Measured at an unlisted temperature: a = 4.000 Å (Wyckoff, The Structure of Crystals, second edition, 1931; COD 5910032). Cells that old were often given in kX units, and so may be 0.2% too short. The relaxed volume is 4.6% larger."], "notes_on_the_results": {"notes": ["Relaxed KNiF₃: space group Pm-3m, 5 atoms in the primitive cell, 13.38 Å³ per atom, 3.84 g/cm³", "Neighbours: K has 12 F at 2.87 Å [KF₁₂ cuboctahedron]. Ni has 6 F at 2.03 Å [NiF₆ octahedron]. F has 2 Ni at 2.03 Å (180° apart) and 4 K at 2.87 Å. The shortest K–Ni distance is 3.52 Å.", "Formation energy: −2.202 eV per atom, from bcc K (space group Im-3m), ferromagnetic fcc Ni (space group Fm-3m) and F₂ molecules.", "Magnetism: antiferromagnetic, with no net moment. Spins are opposed in all of the Ni–Ni pairs at 4.06 Å and in none at 5.74 Å. The spins form alternating (111) layers, 2.3 Å apart. The pairs that F bridges at over 140° are Ni–F–Ni at 4.06 Å (180°), all opposed. The moments within atomic spheres, whose radii are about 0.4 of each atom's shortest bond and so grow with it, are Ni ±1.56 μB.", "This is the lowest state found from five collinear starts. On the structure relaxed from parallel spins, rougher runs with fewer k-points give the states these energies in meV per Ni, by the share of Ni–Ni pairs that are opposed: this order (all at 4.08 Å), −184; 2/3 at 4.08 Å, −129; 1/3 at 4.08 Å, −67; parallel, 0. With each relaxed and with the full k-points, this state lies 187 meV per Ni below parallel spins. The list leaves out the state without moments, which lies at +484.", "Band gap (PBE): 1.53 eV, indirect. The least direct gap is 1.55 eV. That is in the zone of the magnetic cell, which is twice as large as the crystal's primitive cell and folds its bands."]}, "run_times": {"this_calculation": ["PBE single point, 9 runs: from 3 s (5 atoms, 128 k-points, spin-polarised) to 7 s (10 atoms, 128 k-points, spin-polarised, light settings) on 4 vCPUs, summing to 41 s.", "PBE relaxation, 2 runs (spin-polarised): 5 s (5 atoms, 7×7×7 k-mesh, 5 steps) and 5 s (10 atoms, 4×4×4 k-mesh, 6 steps) on 4 vCPUs (AMD EPYC).", "PBE single point with band energies, 2 runs (10 atoms, 7×7×7 k-mesh, spin-polarised): 5 s (bands at 11 k-points) and 7 s (bands at 33 k-points) on 4 vCPUs (AMD EPYC).", "Together these used 4.2 vCPU-minutes."]}}